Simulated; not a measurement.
{"formula": "Ba5Sr2Ag", "space_group": "Pbam", "property": "electric field gradients and quadrupole couplings", "method": {"name": "r²SCAN", "program": "dft", "known_error": "In our tests on 74 crystals, none a known magnet or with a U, 83 quadrupole couplings lay typically 10% from the measured ones, but small ones can be far off, and in four salts with nearly degenerate d orbitals Fe's Mössbauer splittings were mostly 1.6 to 3 times too large."}, "notes": ["The gradients are for atoms at rest. Vzz is the tensor's principal value of largest size. A coupling is the size of eQVzz/h, for the isotope's tabulated quadrupole moment Q (Stone, IAEA, INDC(NDS)-0833, 2021). A site's number counts its element's sites in the structure's order."], "caution": "Some of these results are doubtful; see the notes after them.", "structure": {"cell": {"a": 10.666, "b": 19.604, "c": 4.277}, "sites": [["Ba", "2a", 0, 0, 0], ["Ba", "4g", 0.0023, 0.2231, 0], ["Ba", "4h", 0.1859, 0.3984, 0.5], ["Sr", "4h", 0.183, 0.6033, 0.5], ["Ag", "2c", 0, 0.5, 0]], "relaxed_in": "r²SCAN", "starting_structure": "a calculated one from the Alexandria database"}, "values": {"sites": {"Ba1": {"Vzz_1e21_V_per_m2": -3.13, "asymmetry": 0.68, "isotope": "137Ba", "quadrupole_coupling_size_MHz": 17.9, "highest_NQR_line_MHz": 9.61}, "Ba2": {"Vzz_1e21_V_per_m2": 3.58, "asymmetry": 0.43, "Vzz_axis": "along c", "isotope": "137Ba", "quadrupole_coupling_size_MHz": 20.4, "highest_NQR_line_MHz": 10.5}, "Ba3": {"Vzz_1e21_V_per_m2": -4.87, "asymmetry": 0.47, "Vzz_axis": "at 38° to its shortest bond (to Ag)", "isotope": "137Ba", "quadrupole_coupling_size_MHz": 27.8, "highest_NQR_line_MHz": 14.4}, "Sr": {"Vzz_1e21_V_per_m2": 1.91, "asymmetry": 0.2, "isotope": "87Sr", "quadrupole_coupling_size_MHz": 14.1, "highest_NQR_line_MHz": 2.34}, "Ag": {"Vzz_1e21_V_per_m2": -4.03, "asymmetry": 0.55}}}, "ground_state": {"method": "r²SCAN", "program": "dft", "energy_above_hull_meV_per_atom": 51, "magnetic_order": "antiferromagnetic"}, "notes_on_the_results": {"notes": ["At Sr and Ag, a coarser mesh of k-points may change the gradient by up to a quarter, or by 0.04 × 10²¹ V/m² where it is small.", "The gradients are those of the magnetic state, whose order, uneven filling of the orbitals or slight distortion can give a site a gradient or an asymmetry that the structure's symmetry forbids. Where it makes a site's atoms differ, the largest is given. Vzz runs from +3.34 to +3.58 at Ba2, from −4.87 to −3.31 at Ba3 and from +1.31 to +1.91 at Sr. An NQR line leaves out the hyperfine field of that order, which would split it.", "The remaining notes are on the crystal's structure and ground state.", "Only some starts reach its moments, and DFT often gives such a metal moments that the real one lacks, so this one's may not be real.", "In its magnetic order, a distortion shifts atoms by up to 0.09 Å, which is averaged out in the structure that is given."]}, "run_times": {"this_property": ["r²SCAN single point with electric field gradients, with its SCF unconverged, 2 runs (32 atoms, 64 k-points, spin-polarised): 19 to 30 min each on 16 vCPUs (AMD EPYC).", "r²SCAN single point with electric field gradients (32 atoms, 64 k-points, spin-polarised): 35 min on 32 vCPUs (Intel Xeon).", "r²SCAN single point with electric field gradients, 2 runs (32 atoms, 32 k-points, spin-polarised): 37 to 50 min each on 16 vCPUs (Intel Xeon).", "Together these used 54 vCPU-hours."]}}